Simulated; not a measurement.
{"formula": "CsPb2Br5", "space_group": "I4/mcm", "property": "the gap and the moments in a hybrid functional", "method": {"name": "a hybrid functional, starting from the crystal as relaxed in r²SCAN+rVV10", "program": "dft", "settings": {"hybrid": "B3LYP"}, "run_in": "B3LYP", "as_run": ["The DFT code calculated the crystal as relaxed in r²SCAN+rVV10, with no atom moved, in B3LYP, which has 20% exact exchange at every range, with parameters fitted to molecules."], "in_general": "Bands and any moments are made self-consistent in the hybrid from the ground state's magnetic order, with atoms held and without spin–orbit coupling. The less a crystal screens, the more exact exchange it needs. In our tests against 125 nonmagnetic solids' measured gaps, HSE06 was mostly nearer where PBE0 gave under 5 eV, which averaged 0.5 too wide. PBE0 was nearer above. Beyond 6.5 eV both fell short. The DFT code gives the levels and the moments, and our own scripts find the band edges among them.", "caveats": ["Spin–orbit coupling, which is left out, may narrow this gap. In our tests on 186 insulators with lead, pooled over methods from PBE and r²SCAN to hybrids and G₀W₀, it took 0.3 eV off the gap in the median, and up to 1.4."]}, "notes": ["The DFT code calculated the crystal as relaxed in r²SCAN+rVV10, with no atom moved, in B3LYP, which has 20% exact exchange at every range, with parameters fitted to molecules."], "values": {"band_gap_by_B3LYP_in_eV": 4.25}, "structure": {"cell": {"a": 8.452, "c": 14.983}, "sites": [["Cs", "4a", 0, 0, 0.25], ["Pb", "8h", 0.1653, 0.6653, 0], ["Br", "4c", 0, 0, 0], ["Br", "16l", 0.1527, 0.6527, 0.3691]], "relaxed_in": "r²SCAN+rVV10", "starting_structure": "a calculated one from the Materials Project"}, "notes_on_the_results": {"notes": ["Band gap (B3LYP): 4.25 eV, indirect, from a point near k = (0.53, 0, 0.02) to the zone-boundary point k = (0, 0, 1). The least direct gap is 4.49 eV, at a point near k = (0.07, 0.07, 1). Spin–orbit coupling, which is left out, may narrow this gap. In our tests on 186 insulators with lead, pooled over methods from PBE and r²SCAN to hybrids and G₀W₀, it took 0.3 eV off the gap in the median, and up to 1.4. r²SCAN+rVV10's own gap is 3.40 eV, and its least direct gap is 3.63 eV. Here k is in the reciprocal axes of the conventional cell."]}, "run_times": {"this_calculation": ["B3LYP single point with band energies (16 atoms, 16 k-points, bands at 5 k-points): 31 s on 16 vCPUs (AMD EPYC)."]}}